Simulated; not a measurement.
{"formula": "Ba4CaCu3O9", "space_group": "Pm-3n", "property": "relaxed structure and formation energy", "method": {"name": "r²SCAN", "program": "dft", "known_error": "On oxides and halides in our tests, it missed measured formation enthalpies by 0.07 eV per atom and volumes by 1% on average. Its competing phases and elements may have used any of our builds. Put on one zero, their energies agreed within 0.13 meV per atom in nine of ten, but about one magnetic run in fifty ended in another state."}, "notes": ["A learned potential took the relaxation's first steps, and DFT finished it. No distortion of lower symmetry was looked for, except any that an order of spins or orbitals brings, so the crystal may be unstable against one.", "The hull is built from a list of measured and predicted phases of these elements, in the same method. Most of those were relaxed by a learned potential and then loosely by DFT, which in a few left the potential's cell as it was.", "In our tests the cohesive energies of 22 transition metals missed by 0.4 eV per atom on average, and a compound carries its elements' errors in proportion.", "The states at the Fermi level are averaged over about 0.1 eV.", "A label such as O1 counts that element's sites, in the structure's order.", "The formation energy is relative to bcc Ba, fcc Ca, fcc Cu and O₂ molecules.", "Our list of phases has no other structure of this formula, so none was compared."], "caution": "Some of these results are doubtful; see the notes after them.", "values": {"formation_energy_eV_per_atom": -2.081, "energy_above_hull_meV_per_atom": 15, "cohesive_energy_eV_per_atom": 4.87, "band_gap_eV": 0.0, "states_at_fermi_level_per_eV_per_atom": 0.25, "unenhanced_sommerfeld_coefficient_mJ_per_K2_per_mol_of_atoms": 0.59, "density_g_per_cm3": 5.87, "volume_Å3_per_atom": 15.39, "magnetic_order": "none", "list_of_orders": [{"order": "parallel spins", "energy_meV_per_magnetic_atom": -2.7}, {"order": "no moments", "energy_meV_per_magnetic_atom": 0}], "dimensions_of_bonding": 3, "is_polar": false, "nearest_neighbours_Å": {"Cu–O": 1.78, "Ca–O": 2.24, "Ba–O": 2.85}, "neighbours": {"Ba": "9 O (3 at 2.85 and 6 at 2.86 Å)", "Ca": "6 O at 2.24 Å [CaO₆ octahedron]", "Cu": "4 O (2 at 1.78 and 2 at 2.01 Å, the nearest two 180° apart) [CuO₄ square, uneven bonds]", "O1": "2 Cu at 2.01 Å (180° apart) and 4 Ba at 2.85 Å", "O2": "1 Cu at 1.78 Å, 1 Ca at 2.24 Å and 4 Ba at 2.86 Å"}, "shortest_distances_of_other_pairs_Å": {"Ba–Ca": 3.49, "Ba–Cu": 3.49}, "lowest_mixture_of_other_formulas": [{"formula": "Ba4Cu2O7", "space_group": "P2_1/c", "share_of_atoms": 0.51, "formation_energy_eV_per_atom": -2.115, "structure_is_by_analogy": true}, {"formula": "Ba2Cu3O6", "space_group": "P2/m", "share_of_atoms": 0.216, "formation_energy_eV_per_atom": -1.609, "structure_is_from": "Alexandria"}, {"formula": "BaCuO2", "space_group": "Cmcm", "share_of_atoms": 0.157, "formation_energy_eV_per_atom": -1.864, "structure_is_from": "the Materials Project"}, {"formula": "CaO", "space_group": "Fm-3m", "share_of_atoms": 0.118, "formation_energy_eV_per_atom": -3.219, "structure_is_from": "the Materials Project"}], "energy_above_that_mixture_meV_per_atom": 15}, "structure": {"cell": {"a": 8.058}, "sites": [["Ba", "8e", 0.25, 0.25, 0.25], ["Ca", "2a", 0, 0, 0], ["Cu", "6b", 0, 0.5, 0.5], ["O", "6c", 0.25, 0, 0.5], ["O", "12f", 0.2785, 0, 0]], "relaxed_in": "r²SCAN", "before_relaxation": {"source": "a guess, made by putting other elements into another crystal's structure, and relaxing or resizing it with learned potentials", "space_group": "Pm-3n", "cell": {"a": 8.056}, "sites": [["Ba", "8e", 0.25, 0.25, 0.25], ["Ca", "2a", 0, 0, 0], ["Cu", "6b", 0, 0.5, 0.5], ["O", "6c", 0.25, 0, 0.5], ["O", "12f", 0.2781, 0, 0]]}}, "notes_on_the_results": {"notes": ["Through its 9 O, Ba shares faces with 6 Ba and 2 Ca, edges with 6 Cu, and corners with 9 Ba. Through its 6 O, Ca shares faces with 8 Ba, and corners with 6 Cu. Through its 4 O, Cu shares edges with 8 Ba, and corners with 2 Ca and 2 Cu (Cu–O–Cu 180°).", "The relaxed crystal is itself among the listed phases, one built by analogy with a form of Ba₄SmCu₃O₉.", "This is the lowest state found from eight collinear starts. The list's distances and energies, per Cu, are from rougher runs with fewer k-points, on the structure relaxed from parallel spins. With the two compared states relaxed and with the full k-points, the lowest of them loses its moments.", "By the formula's charges, there are holes on its Cu or its anions, which r²SCAN may spread too far. So the real crystal may have moments or a gap, as most other salts with such holes do in our calculations."]}, "run_times": {"relaxation_and_ground_state": ["The learned potential PET-MAD, first guess at the structure, which DFT may not use (34 atoms): 6 s on 4 vCPUs (AMD EPYC).", "r²SCAN single point, 2 runs (34 atoms): 20 s (3×3×3 k-mesh, spin-polarised) and 23 s (54 k-points, light settings) on 4 vCPUs (AMD EPYC).", "r²SCAN single point, 18 runs: from 10 s (34 atoms, 54 k-points, spin-polarised, light settings) to 32 s (68 atoms, 3×3×3 k-mesh, spin-polarised, light settings) on 16 vCPUs (AMD EPYC), summing to 6.4 min.", "r²SCAN relaxation (34 atoms, 5×5×5 k-mesh, 4 steps): 13 s on 16 vCPUs (AMD EPYC).", "r²SCAN single point with band energies (34 atoms, 5×5×5 k-mesh, bands at 36 k-points): 19 s on 16 vCPUs (AMD EPYC).", "Together these used 1.9 vCPU-hours."]}}